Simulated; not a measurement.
{"formula": "KGaS2", "space_group": "C2/c", "property": "band gap", "method": {"name": "HSE06, without phonons or spin–orbit coupling, but for the values that name the coupling", "program": "dft", "known_error": "In our tests on 150 semiconductors to which it gave 1 to 4 eV, HSE06 missed the measured gap by 0.3 eV on average, and was up to about 1 eV too narrow in ionic ones."}, "caution": "The crystal's structure or ground state is in some doubt; see the notes after the results.", "structure": {"cell": {"a": 10.455, "b": 10.455, "c": 14.838, "beta": 100.17}, "sites": [["K", "8f", 0.0358, 0.1875, 0.3899], ["K", "8f", 0.2152, 0.4383, 0.1107], ["Ga", "8f", 0.1018, 0.189, 0.6632], ["Ga", "8f", 0.1451, 0.4359, 0.8372], ["S", "4e", 0, 0.4328, 0.25], ["S", "4e", 0, 0.9425, 0.25], ["S", "8f", 0.045, 0.3125, 0.932], ["S", "8f", 0.2055, 0.0628, 0.5715], ["S", "8f", 0.2451, 0.1878, 0.2495]], "relaxed_in": "r²SCAN", "starting_structure": "a calculated one from the Materials Project"}, "values": {"band_gap_eV": 3.83, "gap_type": "direct", "valence_top_at": "Γ", "conduction_bottom_at": "Γ", "least_direct_gap_eV": 3.83, "band_gap_with_spin_orbit_eV": 3.83}, "ground_state": {"method": "r²SCAN", "program": "dft", "energy_above_hull_meV_per_atom": 0, "band_gap_eV": 3.21, "magnetic_order": "none"}, "notes_on_the_results": {"notes": ["Spin–orbit coupling doesn't change the gap in r²SCAN on this structure, and so is taken not to change HSE06's.", "The remaining notes are on the crystal's structure and ground state.", "Learned potentials relaxed some other structures of this formula and put them higher, and DFT didn't calculate them, so one may still be lower."]}, "run_times": {"this_property": ["HSE06 single point with band energies (32 atoms, 9 k-points, bands at 5 k-points): 28 s on 32 vCPUs (AMD EPYC).", "r²SCAN+SOC single point with band energies (32 atoms, 16 k-points, with a search for the band edges over many further k-points): 28 s on 16 vCPUs (AMD EPYC).", "Together these used 22 vCPU-minutes.", "Of these, the runs added for a study of the band edges with spin–orbit coupling (methods run: r²SCAN+SOC) used 7.5 vCPU-minutes.", "A calculation may also rest on runs that weren't added for it."]}}